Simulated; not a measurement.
{"formula": "CsLa(SO4)2", "space_group": "P-3", "property": "effective masses", "method": {"name": "r²SCAN without spin–orbit coupling or phonons, as the bare bands' conductivity masses, averaged over each edge's carriers at 300 K", "program": "The DFT code and BoltzTraP2 26.3.1"}, "notes": ["A carrier's mass is the harmonic mean over directions.", "The distance to the next band is the least at one k-point, among the states within 0.1 eV of the edge.", "A density-of-states mass gives the effective density of states at 300 K, and can lie under the conductivity mass where a band isn't parabolic.", "Values are capped at 50 mₑ. A heavier mass is only rough, and the interpolation's noise can make it far too light.", "The remaining notes are on the crystal's structure and ground state.", "The gap in r²SCAN is typically 20 to 30% too narrow, by our tests."], "caution": "Some of these results are doubtful; see the notes after them.", "values": {"electron_mass_mₑ": "over 50", "electron_masses_by_direction_mₑ": {"in the ab plane": "over 50", "along c": "over 50"}, "electron_density_of_states_mass_mₑ": 42, "effective_density_of_conduction_states_at_300_K_per_cm3": 6.8e+21, "conduction_bottom_at": "A", "distance_to_the_next_conduction_band_eV": 0.05, "hole_mass_mₑ": 5.7, "hole_masses_by_direction_mₑ": {"in the ab plane": 5.9, "along c": 5.5}, "hole_density_of_states_mass_mₑ": 9.3, "effective_density_of_valence_states_at_300_K_per_cm3": 7.1e+20, "valence_top_at": "Γ", "distance_to_the_next_valence_band_eV": 0.0}, "structure": {"cell": {"a": 5.404, "c": 8.948}, "sites": [["Cs", "1a", 0, 0, 0], ["La", "1b", 0, 0, 0.5], ["S", "2d", "1/3", "2/3", 0.2729], ["O", "2d", "1/3", "2/3", 0.111], ["O", "6g", 0.1035, 0.388, 0.3326]], "relaxed_in": "r²SCAN", "starting_structure": "a calculated one from the Alexandria database"}, "ground_state": {"method": "r²SCAN", "program": "dft", "energy_above_hull_meV_per_atom": 55, "magnetic_order": "none"}, "notes_on_the_results": {"notes": ["The conduction band comes within 0.02 eV of its bottom at Γ too.", "Electrons, whose edge lies at A: 540 mₑ in the ab plane and 990 along c, with a harmonic mean of 640. Their band comes within 0.02 eV of that edge at Γ, where the gap counts as direct. Their density-of-states mass, with all bands and valleys, is 41.8 mₑ. At the edge's own wavevector, the next band lies 0.09 eV higher. Among the states within 0.1 eV of the edge, that vertical distance falls to about 0.05 eV.", "Two bands meet at the valence top, to within 5 meV.", "The remaining notes are on the crystal's structure and ground state.", "The crystal lies 55 meV per atom above another structure of this formula, a measured one (COD 2106082) in space group P2_1/c."], "on_the_method": {"known_error": "We have no test on bands as narrow as its electrons' and holes', whose masses depend strongly on the functional, and whose real carriers often hop as small polarons."}}, "run_times": {"this_property": ["r²SCAN single point with band energies (12 atoms, 48 k-points, bands at 52 k-points): 8 s on 4 vCPUs (AMD EPYC).", "r²SCAN single point with band energies, 4 runs (12 atoms, 48 k-points): from 5 s (bands at 102 k-points) to 16 s (bands at 289 k-points) on 16 vCPUs, summing to 42 s.", "BoltzTraP2, band interpolation and Boltzmann transport (12 atoms, 13 bands, 407 irreducible k-points): 9 s on 4 vCPUs (Intel Xeon).", "Together these used 12 vCPU-minutes."]}}